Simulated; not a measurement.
{"step": "SiBrI3* → SiBrI2* + I*", "face": "TiSi(210)", "about": "Part of a network of reactions for the thermal atomic layer deposition of TiSi on itself. The slab was cut from the crystal at rev-vdW-DF2's lattice (a = 6.520, b = 3.632, c = 4.994 Å), and is 8.2 Å thick, with its lowest 56% of atoms held and Si outermost. In rev-vdW-DF2 it had the lowest surface energy of 38 endings of 9 low-index faces that aren't polar, each in its smallest cell, at chemical potentials midway between those of the film's equilibria with its two neighbouring solids. In rev-vdW-DF2's tests of this slab with Cl, CO and an adatom, a finer k-mesh than the energies' moved an energy of adsorption by up to 0.005 eV (0.3%), a wider cell (where the site was the same) by 0.006 eV (0.4%), and more held layers by 0.03 eV (1.6%), where the percentages are of those energies' mean size.", "method": "Plane-wave PAW DFT in our DFT code. rev-vdW-DF2 made the structures and vibrations, from starts that learned potentials proposed, and r²SCAN+rVV10, optB88-vdW and RPBE are single points on those structures. optB88-vdW is close kin to rev-vdW-DF2, so their agreement shows little, and RPBE has no dispersion, so it binds large fragments too weakly. A star marks what is adsorbed. Each fragment is alone in its cell on a clean face, where a film that grows is crowded and rough. Energies are electronic, with no zero-point energy unless they say so. The slab is Ti32Si32, with its lowest 36 atoms held, in a cell of 0.97 nm² by 27.5 Å, with a dipole correction. Its k-mesh is 2×2 shifted for structures and 3×3 shifted for energies, which are extrapolated from a Gaussian smearing of 0.2 eV. Each energy had a search for lower electronic states. rev-vdW-DF2's also tested for a magnet, and the other methods have spin only where it found one. Wavenumbers are with the slab held still, so by the reduced mass the stretch of a bond to one of its atoms is too low, by up to about half where that atom is much the lighter. Reactants and products are each at their lowest found, and apart, from runs that aren't among those timed here. For a metal complex that any cycle doses, a whole silane, H2, O2, O3 and N2O, that is only among the forms in which it lands from the gas. Free molecules and solids were relaxed in rev-vdW-DF2 too, in cells and meshes of their own, and each method has one cutoff for them and the slab. Atoms count as bonded within 1.22 times the sum of their covalent radii plus 0.1 Å, and hollows of different stacking aren't told apart.", "search": "The learned potential PET-MAD began 18 scans and 40 guesses with the bonds half made, and refined the lowest, which it also tried at 24 other places. Another learned potential climbed from 32 copies of the lowest tops. DFT tried 3 of the lowest paths, and a lower one may exist. Moves between sites and conformers are taken to be faster than the step. One calculator jumped between all these structures, which is the likely cause of any warning on its trajectory's energy.", "known_errors": ["Against 15 barriers of small molecules on Ru, Rh, Ir and NiAl, derived from measurements (three are those of functionals that match molecular beams, one of them RPBE), the mean absolute error was 0.41 eV (46% of the mean size) in rev-vdW-DF2, 0.50 (55%) in r²SCAN+rVV10, 0.35 (39%) in optB88-vdW and 0.16 (18%) in RPBE. On average rev-vdW-DF2 put the 7 from the gas 0.56 eV (77%) too low, the 5 splittings on the surface 0.29 eV (31%) too low and the 3 recombinations 0.28 eV (22%) too high. In rev-vdW-DF2, 29 differences between them of over 0.2 eV (0.87 on average) were 58% off, and 86% had the right sign. So rev-vdW-DF2 missed our pass mark (0.2 eV and 25%, with differences under 50% off and 85% right in sign). RPBE met it. Trends between faces are barely tested. No measured case had a halogen, a precursor or a large ligand, or was on Mo or a silicide.", "A random 162 steps were searched again on PET-MAD alone, about three times as hard and from another seed. In rev-vdW-DF2 its top was over 0.1 eV lower (about 14% of a typical barrier) in 24, and that much higher in 11. Only 10 of the lower ones were converged saddles that lead to the products, and those were at most 0.5 eV lower.", "As a test of the program alone, VASP made r²SCAN+rVV10 single points on the same structures for 1099 steps of smaller fragments without spin. Its barriers differed from our DFT code's by a mean 0.004 eV (0.6% of their mean size), and by at most 0.03."], "outcome": "The top is a saddle that was converged on DFT's forces, with a negative curvature along its mode. DFT relaxations from its two sides gave the structures before and after it. Those could stop at 0.05 eV/Å, so either may be a shelf and no true minimum.", "top_above_the_reactants_eV": {"rev-vdW-DF2": 0.14, "r²SCAN+rVV10": 0.15, "optB88-vdW": 0.14, "RPBE": 0.18, "range": "0.04 eV, 26% of their mean size (0.01 eV without RPBE)"}, "top_above_the_free_molecule_eV": {"rev-vdW-DF2": -2.25, "r²SCAN+rVV10": -2.05, "optB88-vdW": -2.37, "RPBE": -0.67, "range": "1.70 eV, 93% of their mean size (0.32 eV without RPBE)", "signs": "agree"}, "reaction_energy_eV": {"rev-vdW-DF2": -0.84, "r²SCAN+rVV10": -0.88, "optB88-vdW": -0.74, "RPBE": -0.66, "range": "0.22 eV, 28% of their mean size (0.14 eV without RPBE)", "signs": "agree"}, "rates": {"about": "By transition-state theory, at kT/h over the highest in free energy of the top and the two sides, with no tunnelling, diffusion or count of equivalent paths. Where two fragments meet, a constant is per site, and is to be multiplied by both coverages. The adsorbate's atoms vibrate harmonically on a rigid slab, with imaginary modes and those under 50 cm⁻¹ raised to that, which understates the entropy of what is loosely bound.", "°C": [200, 300, 400], "forward": {"rev-vdW-DF2_zero_point_change_to_the_top_eV": 0.0, "rev-vdW-DF2_prefactor_over_the_top_at_300_°C_per_s": "1.7e+12", "log10_rate_constant_per_s": {"rev-vdW-DF2": [10.7, 11.0, 11.2], "r²SCAN+rVV10": [10.7, 10.9, 11.1], "optB88-vdW": [10.7, 11.0, 11.2], "RPBE": [10.3, 10.7, 10.9], "range": [0.4, 0.3, 0.3], "range_without_RPBE": [0.0, 0.1, 0.1]}}, "backward": {"rev-vdW-DF2_zero_point_change_to_the_top_eV": -0.01, "rev-vdW-DF2_prefactor_over_the_top_at_300_°C_per_s": "2.5e+12", "log10_rate_constant_per_s": {"rev-vdW-DF2": [1.9, 3.8, 5.1], "r²SCAN+rVV10": [1.5, 3.4, 4.7], "optB88-vdW": [3.0, 4.6, 5.8], "RPBE": [3.5, 5.0, 6.1], "range": [2.0, 1.6, 1.4], "range_without_RPBE": [1.5, 1.2, 1.1]}}, "from_the_gas": {"about": "Of an ideal gas that is trapped at every collision, and then either leaves or takes this step, on 15 sites a nm².", "collisions_per_site_and_s_at_10_Pa": [3700.0, 3300.0, 3100.0], "log10_chance_per_collision": {"rev-vdW-DF2": [0.0, 0.0, 0.0], "r²SCAN+rVV10": [0.0, 0.0, 0.0], "optB88-vdW": [0.0, 0.0, 0.0], "RPBE": [0.0, -0.1, -0.2], "range": [0.0, 0.1, 0.2], "range_without_RPBE": [0.0, 0.0, 0.0]}}}, "in_rev-vdW-DF2": {"apart": {"SiBrI3*": "Si to 1 Si; I to 1 Ti (×3)", "SiBrI2*": "Si to 1 Ti; I to 1 Ti (×2)", "I*": "I to 2 Ti"}, "along_the_path": {"before": {"eV_against_the_top_on_the_structures_mesh": -0.16, "parting_Si2–I4_Å": 2.75, "bonded": "Si to 1 Si; I to 1 Ti (×3)"}, "top": {"eV_against_the_top_on_the_structures_mesh": 0.0, "parting_Si2–I4_Å": 3.63, "bonded": "Si to 1 Si; I to 1 Ti (×3)"}, "after": {"eV_against_the_top_on_the_structures_mesh": -0.77, "parting_Si2–I4_Å": 5.64, "bonded": "Si to 1 Si and 2 Ti; I to 1 Ti (×2); I to 1 Si and 2 Ti"}}, "at_the_top": {"bonds_to_the_slab_Å": {"Si2–Si(s)": [2.55], "I3–Ti(s)": [2.81], "I4–Ti(s)": [2.69], "I5–Ti(s)": [2.86]}, "own_bonds_Å": {"Br1–Si2": 2.29, "Si2–I3": 2.7, "Si2–I5": 2.78}, "bader_charge_e": -0.89, "bader_charges_e": {"Br1": -0.59, "Si2": 0.91, "I3": -0.38, "I4": -0.46, "I5": -0.38}, "work_function_eV": {"clean": 4.59, "with_it": 5.09}, "d_band_centre_of_the_bonded_atoms_when_clean_eV": 0.99, "largest_move_of_a_slab_atom_Å": 0.21, "wavenumbers_cm-1": "30i 26 30 33 35 44 57 64 84 87 97 120 206 227 366", "structure_Å": "Br1 0.00 0.00 4.69; Si2 0.02 -0.64 2.49; I3 -2.35 -1.92 2.44; I4 0.95 2.87 2.38; I5 2.47 -1.95 2.46; Si(s) -0.45 0.04 0.07; Ti(s) -2.65 -1.25 -0.27; Ti(s) 1.14 2.20 -0.22; Ti(s) 3.33 -2.30 -0.25"}}, "notes": ["Past the top further bonds part, to give SiBrI* + 2 I*, so the path doesn't end at the equation's products, and any backward rate follows only from detailed balance."], "doubts": ["Some of these results are doubtful; see the notes after them."], "notes_on_the_results": {"doubts": ["On PET-MAD the molecule broke as it landed in 60 of 112 tries, so it probably also has a faster way to split than this one."]}, "run_times": ["a search for a fragment's poses with the learned potential PET-MAD (69 atoms): 904 s on 16 vCPUs (AMD EPYC).", "a search for a step's saddles with the learned potential PET-MAD (69 atoms): 444 s on 16 vCPUs (AMD EPYC).", "rev-vdW-DF2 search for a saddle and its ends in our DFT code, with the learned potential PET-MAD choosing the steps, 2 runs (69 atoms): 335 to 353 s each on 16 vCPUs (AMD EPYC).", "rev-vdW-DF2 relaxation of a slab in our DFT code (64 atoms): 52 s on 16 vCPUs (Intel Xeon).", "rev-vdW-DF2 single point on a slab in our DFT code, with a search for lower electronic states, 3 runs (64 to 69 atoms): 33 to 404 s each on 16 vCPUs (AMD EPYC, Intel Xeon).", "r²SCAN+rVV10 single point on a slab in our DFT code, with a search for lower electronic states, 2 runs (64 to 69 atoms): 89 to 252 s each on 16 vCPUs (AMD EPYC, Intel Xeon).", "optB88-vdW single point on a slab in our DFT code, with a search for lower electronic states, 2 runs (64 to 69 atoms): 33 to 43 s each on 16 vCPUs (AMD EPYC, Intel Xeon).", "RPBE single point on a slab in our DFT code, with a search for lower electronic states, 2 runs (64 to 69 atoms): 31 to 33 s each on 16 vCPUs (AMD EPYC).", "searches for saddles and their ends with a learned potential, and not DFT (69 atoms): 20 s on one shared H100.", "rev-vdW-DF2 force constants of an adsorbate by finite differences in our DFT code (69 atoms): 317 s on 16 vCPUs (AMD EPYC)."]}